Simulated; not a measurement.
{"formula": "Ni7Pd", "space_group": "Fm-3m", "property": "a calculation that gave no result", "of": {"calculation": "small strains"}, "method": {"name": "small strains, for the crystal as relaxed in r²SCAN", "program": "The DFT code for the ground state"}, "notes": ["The remaining notes are on the crystal's structure and ground state.", "r²SCAN can give a metal moments that are too large, or that the real one lacks, and can choose the wrong order."], "structure": {"cell": {"a": 7.1}, "sites": [["Ni", "4a", 0, 0, 0], ["Ni", "24d", 0, 0.25, 0.25], ["Pd", "4b", 0.5, 0.5, 0.5]], "relaxed_in": "r²SCAN", "starting_structure": "a calculated one from the Alexandria database"}, "ground_state": {"method": "r²SCAN", "program": "dft", "energy_above_hull_meV_per_atom": 41, "magnetic_order": "ferromagnetic"}, "notes_on_the_results": {"notes": ["A strained cell's electrons did not reach self-consistency."]}, "run_times": {"this_calculation": ["r²SCAN relaxation in a fixed cell for the elastic constants, with its SCF unconverged, 4 runs (8 atoms, 14×14×14 k-mesh, spin-polarised): 5.1 to 11 min each on 16 vCPUs (AMD EPYC), summing to 32 min."]}}